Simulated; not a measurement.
{"formula": "Ag2ZnIn2S5", "space_group": "Cm", "property": "electric field gradients and quadrupole couplings", "method": {"name": "r²SCAN", "program": "dft", "known_error": "In our tests on 74 crystals, 83 quadrupole couplings of various elements lay typically 10% from the measured ones, and within 25% four times in five, though small ones can be far off."}, "notes": ["The gradients are for atoms at rest. Vzz is the tensor's principal value of largest size. A coupling is the size of eQVzz/h, for the isotope's tabulated quadrupole moment Q (Stone, IAEA, INDC(NDS)-0833, 2021). A site's number counts its element's sites in the structure's order.", "Spin–orbit coupling is left out, which can move the gradients at and beside In. In our tests it moved some heavy elements' by next to nothing, and Bi's in Bi₂Se₃ by over half.", "The remaining notes are on the crystal's structure and ground state.", "r²SCAN puts Cu's and Ag's filled d levels too high, so such a compound's gap is typically 0.6 to 1.1 eV too narrow, and can close."], "caution": "Some of these results are doubtful; see the notes after them.", "structure": {"cell": {"a": 20.968, "b": 3.983, "c": 5.85, "beta": 106.11}, "sites": [["Ag", "2a", 0, 0, 0], ["Ag", "2a", 0.2121, 0, 0.2053], ["Zn", "2a", 0.4121, 0, 0.4126], ["In", "2a", 0.6036, 0, 0.6119], ["In", "2a", 0.8095, 0, 0.8001], ["S", "2a", 0.1068, 0, 0.8678], ["S", "2a", 0.3171, 0, 0.0668], ["S", "2a", 0.5037, 0, 0.2748], ["S", "2a", 0.7065, 0, 0.4745], ["S", "2a", 0.9033, 0, 0.6208]], "relaxed_in": "r²SCAN", "starting_structure": "a calculated one, made by putting other elements into a structure from the Materials Project or the Crystallography Open Database and relaxing it with the learned potential PET-OMat"}, "values": {"sites": {"Ag1": {"Vzz_1e21_V_per_m2": -3.29, "asymmetry": 0.62}, "Ag2": {"Vzz_1e21_V_per_m2": -2.67, "asymmetry": 0.85}, "Zn": {"Vzz_1e21_V_per_m2": 3.26, "asymmetry": 0.97, "isotope": "67Zn", "quadrupole_coupling_size_MHz": 9.62, "highest_NQR_line_MHz": 2.56}, "In1": {"Vzz_1e21_V_per_m2": 4.61, "asymmetry": 0.77, "Vzz_axis": "at 86° to its shortest bond (to S)", "isotope": "115In", "quadrupole_coupling_size_MHz": 86.1, "highest_NQR_line_MHz": 13.6}, "In2": {"Vzz_1e21_V_per_m2": 3.67, "asymmetry": 0.9, "Vzz_axis": "along b", "isotope": "115In", "quadrupole_coupling_size_MHz": 68.5, "highest_NQR_line_MHz": 10.6}, "S1": {"Vzz_1e21_V_per_m2": -6.23, "asymmetry": 0.84, "isotope": "33S", "quadrupole_coupling_size_MHz": 10.5, "highest_NQR_line_MHz": 5.81}, "S2": {"Vzz_1e21_V_per_m2": -6.54, "asymmetry": 0.48, "isotope": "33S", "quadrupole_coupling_size_MHz": 11.0, "highest_NQR_line_MHz": 5.69}, "S3": {"Vzz_1e21_V_per_m2": -7.53, "asymmetry": 0.95, "isotope": "33S", "quadrupole_coupling_size_MHz": 12.6, "highest_NQR_line_MHz": 7.2}, "S4": {"Vzz_1e21_V_per_m2": -8.39, "asymmetry": 0.77, "isotope": "33S", "quadrupole_coupling_size_MHz": 14.1, "highest_NQR_line_MHz": 7.7}, "S5": {"Vzz_1e21_V_per_m2": -5.7, "asymmetry": 0.89, "isotope": "33S", "quadrupole_coupling_size_MHz": 9.56, "highest_NQR_line_MHz": 5.37}}}, "ground_state": {"method": "r²SCAN", "program": "dft", "energy_above_hull_meV_per_atom": 21, "magnetic_order": "none"}, "notes_on_the_results": {"notes": ["By Löwdin's projections, In1's p orbital along the axis of Vzz holds 0.49 electrons, and the two across it 0.51 each on average; In2's p orbital along the axis of Vzz holds 0.49 electrons, and the two across it 0.52 each on average. These counts move charge from anions to cations, so they compare only between sites with like neighbours, and to about 0.03 electron. So small an imbalance says little about the gradient.", "Where the asymmetry is near 1, Vzz's sign and axis say little."]}, "run_times": {"this_property": ["r²SCAN single point with electric field gradients (10 atoms, 160 k-points): 31 s on 4 vCPUs (Intel Xeon).", "r²SCAN single point (10 atoms, 160 k-points): 45 s on 4 vCPUs (Intel Xeon).", "Together these used 5.1 vCPU-minutes."]}}